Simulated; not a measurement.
{"formula": "AgMgAlF6", "space_group": "P-31c", "property": "refractive index and optical absorption", "method": {"name": "r²SCAN by independent particles, moved to HSE06's gap, without excitons, local fields, phonons or spin–orbit coupling", "program": "dft", "known_error": "In our tests on 54 crystals with direct gaps over 1.2 eV, it missed the refractive index measured below the gap by 3% on average, while Abbe numbers were about a quarter too high, and absorption near the edge was often only half the measured."}, "notes": ["The onsets rest on HSE06's gap, which is too narrow in such halides, and leave out excitons, which lower a real edge and so take back part of that error. In our tests on five, that gap lay from 1.5 eV under the measured edge of absorption to 0.3 above it.", "The remaining notes are on the crystal's structure and ground state.", "r²SCAN puts Cu's and Ag's filled d levels too high, so such a compound's gap is typically 1 to 2 eV too narrow, and can close."], "caution": "Some of these results are doubtful; see the notes after them.", "structure": {"cell": {"a": 5.102, "c": 10.316}, "sites": [["Ag", "2b", 0, 0, 0], ["Mg", "2c", "1/3", "2/3", 0.25], ["Al", "2d", "2/3", "1/3", 0.25], ["F", "12i", 0.0253, 0.3874, 0.6517]], "relaxed_in": "r²SCAN", "starting_structure": "a calculated one from the Alexandria database"}, "values": {"refractive_index_at_long_wavelengths": 1.42, "electronic_permittivity": 2.03, "refractive_index_at_589_nm": 1.43, "birefringence_at_long_wavelengths": 0.003, "birefringence_at_589_nm": 0.003, "abbe_number": 94, "onset_of_direct_absorption_at_1_per_μm_eV": 5.91, "onset_above_band_gap_eV": 0.77, "onset_of_direct_absorption_at_10_per_μm_eV": 8.79, "direct_absorption_at_589_nm_per_μm": 0, "efficiency_of_an_ideal_solar_cell_0.5_μm_thick_by_direct_absorption_percent": 0.0}, "ground_state": {"method": "r²SCAN", "program": "dft", "energy_above_hull_meV_per_atom": 39, "magnetic_order": "none"}, "notes_on_the_results": {"notes": ["Every transition is moved up by 1.60 eV, which makes the least direct gap 5.14 eV, as in HSE06. That is also its band gap.", "The transition across r²SCAN's least direct gap, at Γ, is forbidden or nearly so: its Kane energy 2|p|²/m is under 0.01 eV. No transition at that point up to 3.0 eV higher has a mean Kane energy of 1 eV.", "Direct absorption that is under 1 per μm, but can still matter in a thick piece, begins at the least direct gap of 5.14 eV.", "Some polarisation reaches 1 per μm at 5.82 eV, and at 5.99 eV all of them do, a spread of 0.18 eV. By axis, it is first reached at 5.99 eV across c and 5.82 eV along c.", "Up to 12 eV, the mean ε₂, smoothed, has a peak of 1.3 at 10.9 eV.", "Spin–orbit coupling, which is left out, narrows the band gap by 0.09 eV, and may move the onsets by as much."]}, "run_times": {"this_property": ["HSE06 single point with band energies (18 atoms, 32 k-points, bands at 2 k-points): 17 s on 16 vCPUs (AMD EPYC).", "r²SCAN single point with independent-particle optics, 2 runs (18 atoms, 75 k-points): 13 s (1 k-point for the optics, 31 empty bands) and 2.2 min (52 empty bands) on 4 vCPUs (AMD EPYC).", "Together these used 14 vCPU-minutes."]}}